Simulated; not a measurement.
{"series": "Reduction of Mo(VI) with 5 × fluoride, at a net charge of q, to Mo(V), with no proton", "what_changes": "the net charge q, by protons", "about": "These values are gathered from the members' own records, and the series may have further members that aren't given here. A pair of members is compared in the methods that have both. The methods disagree on it if two put it in opposite orders, each by more than any stated margin, and it's otherwise too close to tell if one is within that margin. Signs are counted likewise. A percentage is null where the mean size is within the margin. Agreement between methods doesn't show that they're right.", "quantities": [{"quantity": "standard potential against the hydrogen electrode, in V, with no outer waters", "methods_and_checks": ["Single points in def2-TZVPD and SMD water, with any CCSD(T) in a local approximation (DLPNO) and near its basis limit, on B3LYP-D4's structures and vibrations of the lowest forms that a learned potential proposed, at 25 °C. Each species' form was chosen by ωB97M-V, allowing for outer waters, and so needn't be its lowest without them, or in another method. Against 76 potentials that were measured, or follow from measured constants, ωB97M-V's values with no outer waters were 0.47 V off on average (83% of their mean size), with a mean error of +0.43. The other methods' average misses were: PBE0-D3(BJ) 0.36, r²SCAN-D4 0.27, LC-ωPBE-D3(BJ) 0.44, CCSD(T) 0.29 (on 12). Between like-charged cases that differ only in the ion or the ligand, the 104 changes were off by 29% of their measured mean size, and 99% of the 83 of 0.2 V or more had the right sign. Within one oxidation state, the 46 changes were off by 18% of their measured mean size, and 100% of the 35 of 0.2 V or more had the right sign. The check of ωB97M-V, whose marks were 0.3 V, 50% and 85%, was missed."], "members": [{"member": "q = 0", "note": "[MoOF₄(HF)] + e⁻ ⇌ [MoF₅(OH)]⁻.", "ωB97M-V": 1.05, "PBE0-D3(BJ)": 0.79, "r²SCAN-D4": 0.5, "LC-ωPBE-D3(BJ)": 1.01}, {"member": "q = −1", "note": "[MoOF₅]⁻ + e⁻ ⇌ [MoOF₅]²⁻.", "ωB97M-V": 0.87, "PBE0-D3(BJ)": 0.52, "r²SCAN-D4": 0.1, "LC-ωPBE-D3(BJ)": 0.76}, {"member": "q = −2", "note": "[MoOF₅(OH)]²⁻ + e⁻ ⇌ [MoOF₅(OH)]³⁻.", "ωB97M-V": -0.82, "PBE0-D3(BJ)": -1.15, "r²SCAN-D4": -1.49, "LC-ωPBE-D3(BJ)": -0.93}], "agreement": {"margin": 0.05, "all methods": {"on_each_member's_sign": {"agree": 3, "disagree": 0}, "on_each_pair's_order": {"agree": 3, "disagree": 0}}, "PBE0-D3(BJ) against ωB97M-V": {"on_each_member's_sign": {"agree": 3, "disagree": 0}, "on_each_pair's_order": {"agree": 3, "disagree": 0}, "mean_difference": -0.313, "mean_absolute_difference_as_percent_of_the_mean_size": 34.3, "mean_absolute_difference_in_changes_between_members_as_percent_of_their_mean_size": 4.8}, "r²SCAN-D4 against ωB97M-V": {"on_each_member's_sign": {"agree": 3, "disagree": 0}, "on_each_pair's_order": {"agree": 3, "disagree": 0}, "mean_difference": -0.663, "mean_absolute_difference_as_percent_of_the_mean_size": 72.6, "mean_absolute_difference_in_changes_between_members_as_percent_of_their_mean_size": 11.8}, "LC-ωPBE-D3(BJ) against ωB97M-V": {"on_each_member's_sign": {"agree": 3, "disagree": 0}, "on_each_pair's_order": {"agree": 3, "disagree": 0}, "mean_difference": -0.0867, "mean_absolute_difference_as_percent_of_the_mean_size": 9.5, "mean_absolute_difference_in_changes_between_members_as_percent_of_their_mean_size": 3.7}}}, {"quantity": "standard potential against the hydrogen electrode, in V, with 12 outer waters", "methods_and_checks": ["Single points in def2-TZVPD and SMD water, with any CCSD(T) in a local approximation (DLPNO) and near its basis limit, on B3LYP-D4's structures and vibrations of the lowest forms that a learned potential proposed, at 25 °C. Any CCSD(T) has ωB97M-V's outer waters. All methods share their arrangements, which scatter by about 6 kJ/mol a solute, so small differences between members may be chance. Against 76 potentials that were measured, or follow from measured constants, ωB97M-V's values with 12 outer waters were 0.20 V off on average (34% of their mean size), with a mean error of +0.12. The other methods' average misses were: PBE0-D3(BJ) 0.19, r²SCAN-D4 0.31, CCSD(T) 0.08 (on 12). Between like-charged cases that differ only in the ion or the ligand, the 104 changes were off by 35% of their measured mean size, and 96% of the 83 of 0.2 V or more had the right sign. Within one oxidation state, the 46 changes were off by 14% of their measured mean size, and 100% of the 35 of 0.2 V or more had the right sign. The check of ωB97M-V, whose marks were 0.3 V, 50% and 85%, was passed."], "members": [{"member": "q = −1", "note": "[MoOF₅]⁻ + e⁻ ⇌ [MoOF₅]²⁻.", "ωB97M-V": 1.13, "PBE0-D3(BJ)": 1.01, "r²SCAN-D4": 0.58}, {"member": "q = −2", "note": "[MoOF₅(OH)]²⁻ + e⁻ ⇌ [MoOF₅(OH)]³⁻.", "ωB97M-V": -0.32, "PBE0-D3(BJ)": -0.38, "r²SCAN-D4": -0.71}], "agreement": {"margin": 0.05, "all methods": {"on_each_member's_sign": {"agree": 2, "disagree": 0}, "on_each_pair's_order": {"agree": 1, "disagree": 0}}, "PBE0-D3(BJ) against ωB97M-V": {"on_each_member's_sign": {"agree": 2, "disagree": 0}, "on_each_pair's_order": {"agree": 1, "disagree": 0}, "mean_difference": -0.09, "mean_absolute_difference_as_percent_of_the_mean_size": 12.4, "mean_absolute_difference_in_changes_between_members_as_percent_of_their_mean_size": 4.1}, "r²SCAN-D4 against ωB97M-V": {"on_each_member's_sign": {"agree": 2, "disagree": 0}, "on_each_pair's_order": {"agree": 1, "disagree": 0}, "mean_difference": -0.47, "mean_absolute_difference_as_percent_of_the_mean_size": 64.8, "mean_absolute_difference_in_changes_between_members_as_percent_of_their_mean_size": 11.0}}}]}